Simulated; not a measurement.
{"what": "The least recoil energy that knocks Si off a surface, as in sputtering and in the ion step of plasma atomic layer etching", "surface": "Si(111), with one OH on each top Si atom", "kick": "It's given to the Si atom, along the outward normal.", "series": "Other records change the material, its ending, the modifier, its coverage, the kicked atoms or the angle.", "method": "Born–Oppenheimer molecular dynamics in plane-wave PAW DFT, with r²SCAN in VASP, a cutoff of 400 eV and no dipole correction. It has a shifted 2×2 mesh, Gaussian smearing of 0.08 eV, whose free energy it follows, and the PAW files H, O and Si.", "search": "The kicked atoms are given one common velocity, and the rest start still, at 0 K. Velocity Verlet moves them on VASP's forces, with no thermostat and a time step that keeps each move under about 0.1 Å. As bonds stretch, the electrons are solved again from spin-polarised starts, and a lower state is taken. A trial near the threshold then goes back to about where that state became the lower. The energy that it still gains is added to the outward motion of the kicked atoms and their ligands. A trial ends once the leading atom has turned back, or has come clear, with whatever it carries, by 2.5 Å more than the covalent radii's sum and at least 4 Å, or by 0.8 Å less once it's over the whole slab and pulled by under 0.2 eV/Å. One that does neither in 1.6 ps or 700 steps, or that nears the slab's next image, counts as not leaving. One that is clear counts as leaving if it has energy to spare. That is its kinetic energy along the normal, less the binding that remains and the numerical drift of the total energy, of which a hot molecule, or one with atoms that weren't kicked, is charged only its rise's share. The binding comes from the slab and the fragment calculated apart, each neutral and as it stands. Kicks are tried until one that takes it off and one that doesn't lie within 6%. That assumes that a stronger kick never does less, which can fail where the atom runs into others or can take them with it. Where that seemed likely, a weaker kick was tried too.", "limits": "This is one site and one direction, and counts only the first flight. What leaves is taken to be neutral, and the electrons stay in their lowest state that was found. Their total spin is free to change, which a real flight may be too quick for, and would then cost more. There are no vibrations, which would spread the threshold, and no spin–orbit coupling, which would lower it for a heavy open-shell atom. It isn't the ion energy at which sputtering begins, since an ion passes on only part of its energy, and that has to be turned outwards.", "check_against_measurements": "Three thresholds in r²SCAN were checked against electron-beam damage. A threshold's largest part is the energy to free an atom, which was checked by 24 elements' cohesive energies, without zero-point or spin–orbit terms. In r²SCAN those are a mean of 0.36 eV (6%) off, and the differences between elements 0.51 eV (25%), of which 94% have the right sign. The three thresholds meet the marks that were set beforehand, but those differences miss theirs, of 20%, so a comparison between elemental solids is rough. Si's own cohesive energy is 4.67 eV, 0.2% over its sublimation enthalpy at 298 K (CODATA, 1989). Its bonds to other elements weren't checked.", "slab": "H₁₈O₉Si₅₄, over 115 Å². The slab was cut from the bulk crystal, with 3 bilayers and an H-capped back. The lowest bilayer and its H are held. The best arrangements from annealing with the learned potential PET-MAD-S were at most 0.01 eV lower in DFT. The full, ordered layer is an idealised ending. Its lattice is r²SCAN+rVV10's, from our DFT code. Its free atoms were relaxed in r²SCAN in VASP, to a largest force of 0.04 eV/Å.", "threshold_in_r²SCAN": {"eV": 13.3, "between_eV": [12.91, 13.62], "found": "as the middle of those two kicks, to within 2.7%", "the_Si_leaves_just_above_it_as": "Si", "ratio_to_the_frozen_removal_energy": 1.47}, "the_kicked_atoms": {"about": "In r²SCAN, before the kick. Bonds are judged by distance, up to 1.25 times the covalent radii's sum, but none is counted between a compound's cations, and only one for an H on a non-metal.", "kicked_mass_Da": 28.1, "depth_of_the_Si_under_the_highest_atom_Å": 2.92, "bonds_to_the_rest_Å": {"Si–Si": [2.34, 2.35, 2.35, 2.35]}, "in_the_way": "Going straight, a kicked Si would pass 2.10 Å from O 71. They're 3.22 Å apart at rest, and their covalent radii sum to 1.77.", "the_slab's_gap_on_these_k_points_eV": 1.33}, "frozen_removal_energy": {"about": "The energy to take the kicked atoms far away with every atom frozen, theirs and the slab's, as single points on the r²SCAN structure. The slab and the free atoms are each neutral, and each the lowest that a few starting spins led to. The other methods start from r²SCAN's electronic states, and only rVV10 has long-range dispersion. Nothing relaxes, so it's more than a desorption energy.", "eV": {"r²SCAN": 9.0, "r²SCAN+rVV10": 9.16, "PBEsol": 8.94, "RPBE": 8.09, "HSE06": 9.24}, "the_methods": "agree that it costs energy", "spread_eV": 1.16, "spread_%_of_r²SCAN's": 12.9, "moments_in_r²SCAN_μB": {"free Si": 2, "the slab that is left": 1.0}, "note": "A level of the slab's is partly filled, by the smearing or at only some k-points, so its moment isn't an isolated vacancy's."}, "trials_in_r²SCAN": [{"kick_eV": 12.91, "outcome": "the Si turned back", "after_fs": 128, "steps_calculated": 91, "highest_rise_Å": 4.43, "gained_by_changes_of_spin_state_eV": 0.01, "drift_of_the_total_energy_%_of_the_kick": 1.1}, {"kick_eV": 13.62, "outcome": "Si leaves", "after_fs": 125, "steps_calculated": 90, "highest_rise_Å": 5.61, "kinetic_energy_along_the_normal_eV": 0.64, "binding_that_remains_eV": 0.04, "spare_eV": 0.52, "gained_by_changes_of_spin_state_eV": 0.02, "drift_of_the_total_energy_%_of_the_kick": 0.5}, {"kick_eV": 16.14, "outcome": "Si leaves", "after_fs": 75, "steps_calculated": 61, "highest_rise_Å": 5.39, "kinetic_energy_along_the_normal_eV": 4.59, "binding_that_remains_eV": 0.18, "spare_eV": 4.37, "gained_by_changes_of_spin_state_eV": 0.02, "drift_of_the_total_energy_%_of_the_kick": 0.3}], "the_slowest_flight_that_left": {"about": "In r²SCAN, after the kick of 13.62 eV. The rise, the kinetic energy and the pull are along the normal, for the centre of mass of the kicked atoms with any ligands that hung on them, less any that have broken away. Their moment is that within the PAW spheres, which hold only part of it.", "columns": ["fs", "rise_Å", "kinetic_energy_eV", "the_cell's_potential_energy_eV", "pull_back_eV_per_Å", "moment_μB"], "rows": [[5.67, 0.54, 12.3, 1.32, 3.78, 0.0], [11.76, 1.07, 10.22, 3.28, 3.93, 0.0], [17.34, 1.52, 8.31, 4.91, 4.73, 0.0], [25.0, 2.05, 6.06, 6.51, 2.49, 0.0], [33.74, 2.58, 4.88, 7.21, 1.75, 0.05], [42.36, 3.06, 3.96, 7.84, 2.29, 0.05], [52.84, 3.56, 2.79, 8.74, 2.12, 0.25], [64.84, 4.04, 1.91, 9.68, 1.59, 0.42], [79.84, 4.53, 1.25, 10.58, 1.09, 0.48], [97.84, 5.01, 0.85, 11.01, 0.59, 0.53], [120.34, 5.51, 0.66, 11.08, 0.23, 0.56]], "hardest_pull_eV_per_Å": 4.95, "at_a_rise_of_Å": 1.79, "as_Si_comes_clear": {"angle_from_the_normal_deg": 5, "kinetic_energy_of_its_sideways_motion_eV": 0.0, "kinetic_energy_of_the_slab_eV": 2.0, "largest_move_of_an_atom_of_the_slab_Å": 2.78}}, "least_energy_of_a_particle_that_could_give_the_kick": {"about": "By the kinematics of one elastic head-on collision, from the r²SCAN threshold. They hold only for one direct hit from behind the atom, as by an electron that has crossed a thin foil, and aren't thresholds for a plasma's ions.", "an_ion_eV": {"He": 30.4, "Ne": 13.6, "Ar": 13.7, "Kr": 17.6, "Xe": 22.8}, "an_electron_keV": 148.0}, "tests_of_the_method": {"The frozen removal energy in r²SCAN on a Γ-centred 3×3 mesh": {"eV": 9.0, "difference_eV": 0.0, "difference_%": 0.0}}, "structure": {"about": "In Å, with atoms counted from 0.", "cell": [[11.531, 0.0, 0.0], [-5.766, 9.986, 0.0], [0.0, 0.0, 24.7]], "symbols": ["Si", "Si", "Si", "Si", "Si", "Si", "Si", "Si", "Si", "Si", "Si", "Si", "Si", "Si", "Si", "Si", "Si", "Si", "Si", "Si", "Si", "Si", "Si", "Si", "Si", "Si", "Si", "Si", "Si", "Si", "Si", "Si", "Si", "Si", "Si", "Si", "Si", "Si", "Si", "Si", "Si", "Si", "Si", "Si", "Si", "Si", "Si", "Si", "Si", "Si", "Si", "Si", "Si", "Si", "H", "H", "H", "H", "H", "H", "H", "H", "H", "O", "H", "O", "H", "O", "H", "O", "H", "O", "H", "O", "H", "O", "H", "O", "H", "O", "H"], "positions": [[1.922, 7.767, 3.495], [5.766, 1.11, 3.495], [3.844, 4.438, 3.495], [5.766, 7.767, 3.495], [9.609, 1.11, 3.495], [7.687, 4.438, 3.495], [-1.922, 7.767, 3.495], [1.922, 1.11, 3.495], [0.0, 4.438, 3.495], [0.0, 6.658, 4.28], [3.844, 0.0, 4.28], [1.922, 3.329, 4.28], [3.844, 6.658, 4.28], [7.687, 0.0, 4.28], [5.766, 3.329, 4.28], [-3.844, 6.658, 4.28], [0.0, 0.0, 4.28], [-1.922, 3.329, 4.28], [3.844, 6.658, 6.628], [7.688, 0.0, 6.628], [5.766, 3.329, 6.629], [-3.843, 6.658, 6.628], [0.0, 0.001, 6.626], [-1.921, 3.329, 6.628], [0.0, 6.658, 6.629], [3.845, 0.001, 6.628], [1.922, 3.328, 6.628], [1.923, 5.547, 7.412], [0.001, 8.877, 7.414], [3.845, 2.219, 7.414], [5.767, 5.548, 7.414], [3.845, 8.876, 7.414], [7.689, 2.219, 7.411], [-1.921, 5.548, 7.413], [-3.842, 8.877, 7.411], [0.001, 2.219, 7.414], [5.767, 5.519, 9.768], [3.845, 8.847, 9.768], [7.689, 2.19, 9.763], [-1.921, 5.519, 9.766], [-3.842, 8.847, 9.764], [0.001, 2.189, 9.768], [1.923, 5.517, 9.764], [0.002, 8.847, 9.768], [3.845, 2.19, 9.768], [3.845, 4.402, 10.541], [1.924, 7.728, 10.541], [5.769, 1.073, 10.54], [7.689, 4.4, 10.54], [5.769, 7.731, 10.541], [9.61, 1.073, 10.541], [0.001, 4.402, 10.541], [-1.921, 7.731, 10.541], [1.924, 1.071, 10.541], [1.922, 7.768, 2.0], [5.765, 1.11, 2.0], [3.844, 4.439, 2.0], [5.765, 7.768, 2.0], [9.609, 1.11, 2.0], [7.687, 4.439, 2.0], [-1.922, 7.768, 2.0], [1.922, 1.11, 2.0], [0.0, 4.439, 2.0], [3.845, 4.291, 12.208], [3.849, 5.133, 12.683], [1.925, 7.609, 12.207], [1.934, 8.448, 12.686], [5.773, 0.962, 12.207], [5.791, 1.804, 12.681], [7.687, 4.281, 12.207], [7.69, 5.12, 12.686], [5.772, 7.62, 12.208], [5.789, 8.462, 12.682], [9.606, 0.962, 12.208], [9.606, 1.804, 12.683], [0.0, 4.29, 12.208], [0.004, 5.132, 12.683], [-1.924, 7.618, 12.208], [-1.929, 8.46, 12.683], [1.925, 0.951, 12.208], [1.935, 1.79, 12.688]], "held_atoms": [0, 1, 2, 3, 4, 5, 6, 7, 8, 9, 10, 11, 12, 13, 14, 15, 16, 17, 54, 55, 56, 57, 58, 59, 60, 61, 62], "kicked_atoms": [36], "direction_of_the_kick": [0, 0, 1], "moves_of_over_0.2_Å_by_the_end_of_the_trial_at_13.62_eV": {"Si 30": [-0.01, 0.01, 0.43], "Si 36": [-0.12, 0.14, 5.61], "Si 38": [-0.03, 0.15, 0.15], "Si 42": [0.17, -0.04, 0.13], "Si 44": [0.04, 0.15, 0.16], "Si 45": [-0.53, -0.28, 0.82], "Si 48": [0.55, -0.27, 0.76], "Si 49": [0.01, 0.46, 0.5], "O 63": [-1.54, -0.81, 0.39], "H 64": [-2.43, -1.21, -0.14], "O 69": [1.56, -0.77, 0.37], "H 70": [2.48, -1.24, -0.2], "O 71": [0.04, 1.1, 0.42], "H 72": [0.84, 0.78, 0.1], "H 74": [-0.26, -0.02, -0.04], "O 75": [0.02, 0.47, -0.03], "H 76": [-0.05, 0.56, -0.21]}}, "run_times": ["r²SCAN relaxation in VASP (81 atoms): 552 s on 32 vCPUs (AMD EPYC).", "single point in VASP (r²SCAN), 6 runs (80 to 81 atoms): 66 to 750 s each on 32 vCPUs (AMD EPYC).", "single points of a free atom or molecule in VASP, in several spin states (r²SCAN) (1 atoms): 33 s on 16 vCPUs (AMD EPYC).", "a leg of a r²SCAN trajectory in VASP, 6 runs (81 atoms): 4,472 to 5,004 s each on 32 vCPUs (AMD EPYC, Intel Xeon).", "single points in VASP (r²SCAN, r²SCAN+rVV10, PBEsol, RPBE), 2 runs (80 to 81 atoms): 159 to 316 s each on 32 vCPUs (AMD EPYC, Intel Xeon).", "single points of a free atom or molecule in VASP, in several spin states (r²SCAN, r²SCAN+rVV10, PBEsol, RPBE) (1 atoms): 51 s on 16 vCPUs (AMD EPYC).", "r²SCAN single point in VASP, with Bader's charges by critic2 (81 atoms): 179 s on 32 vCPUs (Intel Xeon).", "single points in VASP (r²SCAN, HSE06), 2 runs (80 to 81 atoms): 800 to 1,761 s each on 32 vCPUs (AMD EPYC).", "single points of a free atom or molecule in VASP, in several spin states (r²SCAN, HSE06) (1 atoms): 46 s on 16 vCPUs (AMD EPYC)."]}